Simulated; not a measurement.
{"formula": "Ga2TeS2", "space_group": "Cc", "property": "point defect", "of": {"defect": "Te on Ga's site", "site": ["Ga", "4a", 0, 0.0707, 0]}, "method": {"name": "r²SCAN+rVV10 supercell at one k-point, searched from several starting structures in PBEsol, corrected for its size, and set against HSE06's band edges", "program": "VASP 6.6.1, with our DFT code for the band edges and the permittivity, and pydefect 0.10.1 for the correction", "known_error": "This sort of defect wasn't checked systematically, but donors' levels deeper than 0.1 eV were 0.4 eV from measured ones on average, and anion vacancies' 0.6 eV, and localised holes were up to 0.8 eV too deep; formation energies were 0.5 eV off for Schottky and Frenkel pairs, nearly all in halides, and a like calculation of neutral oxygen vacancies was 0.8 eV off."}, "notes": ["Charges from +3 to −3 were calculated, in a supercell of 50 atoms whose images lie 10.5 Å apart. There, at one mean-value k-point, away from Γ, VASP relaxed 31 defect structures with PBEsol, and then, with r²SCAN+rVV10, the best at each charge that the defect held. A relaxation stops, often at its first step in the second functional, once it is predicted to gain under 4 meV more in the first or 8 meV in the second, and that gain is counted. One that runs out of steps may have up to 50 meV left. The size correction (after Kumagai and Oba) uses a static permittivity of 9.4 to 14.1 by axis. Of two sites it is on the one that is lowest at a charge of +3, by 0.83 eV in PBEsol. Its other charges were started only there, and on another site its levels may differ.", "The remaining notes are on the crystal's structure and ground state.", "The gap in r²SCAN+rVV10 is typically 20 to 30% too narrow, by our tests.", "With spin–orbit coupling a gap in r²SCAN+rVV10 is usually too narrow, so it needn't be nearer the real one than the gap without."], "caution": "Some of these results are doubtful; see the notes after them.", "structure": {"cell": {"a": 11.956, "b": 6.483, "c": 7.385, "beta": 119.77}, "sites": [["Ga", "4a", 0, 0.0707, 0], ["Ga", "4a", 0.1481, 0.4065, 0.4809], ["Te", "4a", 0.3529, 0.3598, 0.0979], ["S", "4a", 0.0313, 0.4126, 0.1149], ["S", "4a", 0.1877, 0.0886, 0.6061]], "relaxed_in": "r²SCAN+rVV10", "starting_structure": "a calculated one from the Open Quantum Materials Database"}, "values": {"host_band_gap_eV": 2.53, "stable_charges": null, "transition_levels": [{"charges": "+3/+1", "above_valence_band_eV": null, "below_conduction_band_eV": null}, {"charges": "+1/0", "above_valence_band_eV": 1.17, "below_conduction_band_eV": 1.35}, {"charges": "0/-1", "above_valence_band_eV": 1.28, "below_conduction_band_eV": 1.25, "kind": "hole localised at the defect"}, {"charges": "-1/-2", "above_valence_band_eV": 2.02, "below_conduction_band_eV": 0.51}, {"charges": "-2/-3", "above_valence_band_eV": 2.36, "below_conduction_band_eV": 0.17}], "formation_energy_with_fermi_level_at_valence_band_top_eV": {"+3": null, "+1": 1.24, "0": 2.41, "-1": 3.7, "-2": 5.71, "-3": 8.08}, "formation_energy_with_fermi_level_in_mid_gap_eV": 2.41, "growth_for_these_energies": {"favours_the_defect": "most", "chemical_potentials_from_elements_at_0_K_eV": {"Te": -0.05, "Ga": -0.88}, "in_equilibrium_with": ["the phases into which the crystal would decompose, in its place", "solid Ga₂Te₃ from the Materials Project", "solid Ga₂Te₅ from the Materials Project"]}, "opposite_growth": {"chemical_potentials_from_elements_at_0_K_eV": {"Te": -0.19, "Ga": -0.67}, "in_equilibrium_with": ["the phases into which the crystal would decompose, in its place", "solid Ga₂Te₃ from the Materials Project", "solid Ga₇Te₁₀ from the Materials Project"], "adds_to_formation_energy_eV": 0.35}, "unpaired_electrons": {"+3": 0, "+1": 0, "0": 1, "-1": 0, "-2": 1, "-3": 0}, "capture_of_a_carrier": {"charge_before": 0, "captures": "electron", "zero_phonon_line_eV": 1.25, "relaxation_energy_eV": 0.42, "mean_phonon_energy_meV": 22, "huang_rhys_factor": 18.9, "classical_barrier_to_nonradiative_capture_eV": 0.4, "emission_peak_if_radiative_eV": 0.82, "emission_width_at_300_K_eV": 0.36}}, "ground_state": {"method": "r²SCAN+rVV10", "program": "our DFT code", "energy_above_hull_meV_per_atom": 58, "magnetic_order": "none"}, "notes_on_the_results": {"notes": ["Aligned by the mean electrostatic potential, HSE06's valence-band top lies 0.32 eV below r²SCAN+rVV10's, and its conduction-band bottom 0.24 eV above r²SCAN+rVV10's, whose gap is 1.97 eV with the supercell's settings. These values leave out spin–orbit coupling, which narrows the ground state's gap by 0.11 eV. Unless it is said below, a deep level stays put while those edges move, so its depth changes by that edge's shift.", "At the level (0/−1) the hole is localised on and around one Te (one with 1 S neighbour). Its energy is taken from the orbital that it empties, in the distorted cell with that orbital filled, since r²SCAN would spread it out, and moves with the valence-band top from r²SCAN to HSE06.", "At a charge of +3, it has 2 S at 2.38 to 2.48 Å and 2 Te at 2.95 to 3.04 Å, where Ga had 2 S at 2.23 to 2.34 Å and 2 Te at 2.60 to 2.63 Å, and one S and one Te have formed a bond of 2.74 Å. At a charge of +1, it has 3 S at 2.43 to 2.95 Å and 2 Te at 2.97 Å, where Ga had 2 S at 2.23 to 2.34 Å and 2 Te at 2.60 to 2.63 Å, and lies 0.4 Å off the site. At a charge of −1, it has 1 S at 2.52 Å, 2 Te at 2.90 to 2.98 Å and 1 Ga at 2.98 Å, where Ga had 2 S at 2.23 to 2.34 Å and 2 Te at 2.60 to 2.63 Å (of which 1 S is now 3.35 Å away), and lies 0.8 Å off the site, and one S atom has moved 0.8 Å away from the defect's site. At a charge of −2, with one unpaired electron and 72% of the atoms' spin on three Te, it has 1 S at 2.46 Å, 1 Ga at 2.66 Å and 2 Te at 3.16 to 3.22 Å, where Ga had 2 S at 2.23 to 2.34 Å and 2 Te at 2.60 to 2.63 Å (of which 1 S is now 3.30 Å away), and lies 1.1 Å off the site, and one S atom has moved 1.3 Å away from the defect's site. At a charge of −3, it has 2 S at 2.45 to 2.76 Å and 1 Te at 3.14 Å, where Ga had 2 S at 2.23 to 2.34 Å and 2 Te at 2.60 to 2.63 Å (of which 2 Te are now 3.52 to 3.81 Å away), and lies 1.7 Å off the site, and one S atom has moved 1.5 Å away from the defect's site. At a charge of 0 the defect has the localised hole. 39% of its orbital is on one Te, with 29% in all on two S nearby. The Te's bond to S, of 2.52 Å, shortens by 0.07 Å.", "These energies put the crystal 40 meV per atom above its competing phases of other formulas, so it is taken as level with them, which narrows the chemical potentials' range or fixes them.", "At a charge of 0 the defect can capture an electron from the conduction-band bottom, which frees 1.25 eV. The atoms then move, by 4.4 amu^½ Å in mass-weighted distance, and give 0.42 eV to phonons, so the emission peaks at 0.82 eV. Of that relaxation, 0.09 eV is the correction for the cell's size, mostly for the ions' polarisation beyond it. The motion and its forces are only those within the cell. By the forces that set off that motion, the phonons' mean energy is 22 meV, and so the Huang–Rhys factor is 19. That makes the band 0.23 eV wide at half its height in the cold, and 0.36 eV at 300 K. The two states' parabolas cross 0.40 eV up, which is the classical barrier to capture without light. Any error in HSE06's gap passes into these energies. Stiff modes rule the phonons' mean energy, so the Huang–Rhys factor is a lower bound. In our tests in GaN, this method's emission peaks were 0.15 to 0.9 eV too low.", "That near the conduction-band bottom, and at so high a charge, (−2/−3) may not lie in the gap at all, given the error of the correction for the cell's size.", "This method gives each carrier all of its band edge's move from r²SCAN to HSE06, or none of it, though a carrier may really take a part. Carriers in a wide orbital are given all of it, which raises the calculated state by 0.3 eV at a charge of +2, and may be too much. So the energy at a charge of +2 turns on that, and isn't settled. That leaves the list of stable charges and the level (+3/+1) unsettled.", "These numbers aren't settled, and are only for information. The charges that came out stable are +3, +1, 0, −1, −2 and −3. With the Fermi level at the valence-band top, the formation energy came out at 1.45 eV at a charge of +2.", "The size correction reaches 1.5 eV, so the energy at a charge of +3 is less sure. The level (−2/−3) lies inside r²SCAN's own conduction band, and would leave the gap if it moved with that edge to HSE06's. The charge 0 is stable by only 0.06 eV, which is within this method's error, so it may not be stable at all. Only the nearest neighbours are listed, so longer bonds may be left out. HSE06 often makes so wide a gap too narrow, by a few tenths of an eV or, in the widest, by over 2 eV, so levels may lie further from one edge or both than is given, and one just inside the true gap may be missed. The edges' error also passes into the formation energies of charged states, and of those with a shallow or localised carrier.", "At one or more charges, the potentials at the distant atoms, on which the correction for the supercell's size is aligned, disagree among themselves. So that correction is unusually uncertain there, and the values that it's likeliest to spoil aren't given.", "The remaining notes are on the crystal's structure and ground state.", "The crystal lies 58 meV per atom above another structure of this formula, one from the Materials Project in space group I4_1md."]}, "run_times": {"this_property": ["Our DFT code, r²SCAN single point, 2 runs (10 atoms): 8 s (36 k-points) and 23 s (180 k-points) on 4 vCPUs (AMD EPYC).", "Our DFT code, r²SCAN single point with band energies (10 atoms, 36 k-points, bands at 90 k-points): 10 s on 16 vCPUs (AMD EPYC).", "Our DFT code, r²SCAN single point with band energies, 3 runs (10 atoms): from 8 s (36 k-points, bands at 5 k-points) to 23 s (100 k-points, bands at 4 k-points) on 4 vCPUs, summing to 42 s.", "Our DFT code, HSE06 single point with band energies (10 atoms, 36 k-points, bands at 1 k-point): 84 s on 16 vCPUs (Intel Xeon).", "Our DFT code, r²SCAN DFPT Γ-point phonons, permittivity and Born charges with their ground state (10 atoms, 60 k-points, further k-points of its own for the field's response): 44 s on 16 vCPUs (AMD EPYC).", "pydefect, finite-size charge corrections, 42 runs: 2 to 4 s each on 4 vCPUs, summing to 1.7 min.", "Its runs, timed or not, include those on the perfect crystal, and any on an element, but not those behind its hull of competing phases."]}}